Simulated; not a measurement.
{"property": "formation energy and charge levels of a defect in a 2D semiconductor or insulator", "host": "monolayer h-BN (honeycomb)", "formula": "BN", "defect": "Si on a site of N", "symbol": "Si_N", "series": ["Atoms on a site of N, in monolayer h-BN, with what is put in changing", "Monolayers with Si on the site of an anion, with the host changing"], "method": "Plane-wave PAW DFT in our DFT code, on a free-standing monolayer that repeats only in its plane, with no symmetry and no vibrations. r²SCAN+rVV10 made 70 rough relaxations in a cell of 50 sites at one k-point, from different sites, remade bonds, random moves and net spins, and from the lowest neutral shapes among 120 relaxations in the learned potential PET-MAD and in another. r²SCAN+rVV10 relaxed the lowest few at each charge in the main cell of 162 sites at Γ, and HSE06, which has no dispersion here, relaxed the lowest few of those, and each charge's shape at the next. r²SCAN+rVV10 also tried HSE06's lowest. rev-vdW-DF2 relaxed only r²SCAN+rVV10's lowest, or failing that HSE06's. Each of these three functionals has its own lattice, which is held. Forces were brought under 0.025 eV/Å. The charges from −2 to +2 were tried. The screened hybrid is a single point on HSE06's structure. It is r²SCAN with a share of exact exchange that follows the sheet's calculated screening, from 18% at short range to 100% at long range. Spin–orbit coupling is only in the values that name it, which are single points with any moment along the normal. Each listed charge's lowest state in the main cell was tested by our DFT code's search for lower electronic states. A charged cell is corrected to a lone defect by our own form of the dielectric-slab correction (after Komsa and others, Phys. Rev. X 4, 031044), with r²SCAN+rVV10's static polarisabilities and the far atoms' potentials. VASP 6.6.1 repeated r²SCAN+rVV10's structures as single points.", "lab_check_and_known_error": "This kind missed its lab check for levels, sites and ionisation energies, and passed it for the type of doping. The levels were measured by tunnelling in Mo and W dichalcogenides on substrates, while these sheets are free, and are themselves uncertain by 0.1 to 0.35 eV. With spin–orbit shifts added, HSE06's one-electron levels missed 21 measured depths by 0.30 eV on average (14% of the gap, against a mark of 10%), mostly by being shallower, and ordered 87% of clearly different pairs rightly. Its charge transition levels missed 12 by 0.29 eV (15%), the screened hybrid's by 0.27 (14%), and both ordered only 55% rightly. HSE06 had the measured type of doping in 24 of 26 cases, and the site, shape or spin in 10 of 14, some of them measured on thicker crystals, and two hosts' ionisation energies missed by 3% on average. Before doubtful measurements were set aside those were 25 of 29, 10 of 15 and, for three hosts, 6%. No formation energy was checked against a measurement. In r²SCAN+rVV10, and mostly in Mo and W dichalcogenides, a cell about twice as large moved formation energies and levels by 0.02 eV on average (under 1% of the mean energy or gap), though a shallow carrier's can move by 0.2. In that functional VASP repeated 49 formation energies to 0.02 eV on average (0.7% of their mean size), and 99 levels to under 0.01 eV (0.3% of the gap). In 59 cases from across this kind, a search with three times the starts found an HSE06 state that was over 0.1 eV lower (4% of a typical gap) at 10 of 195 charges, by up to 0.85 eV, though at none in a Mo or W dichalcogenide.", "definitions": "A defect counts as named while its guests stay near their sites and no other atom leaves its own by most of a bond. Other defects of the same atoms, such as swaps, weren't searched in full. Charge transition levels are thermodynamic, between the lowest shapes and spins found at each charge, and include the weakly screened energy of charging a sheet in vacuum. Of the band gaps, only the screened hybrid's and G₀W₀'s have that energy too, so a level just beyond another method's edge (a negative depth) can be inside a free sheet's gap. The screened hybrid's depths can be a few tenths of an eV too large, as its gap is mostly wider than G₀W₀'s and lacks spin–orbit coupling. A substrate or a dielectric would narrow the gap, and make donors and acceptors shallower. A carrier spreads over the cell if its mean weight on the outer half of the atoms is over 60% of that on all. A charge that is only such a carrier isn't counted, and a method that doesn't hold a charge has no value for its levels. A defect that is positive at mid-gap acts as a donor, and one that is negative as an acceptor, while a neutral one may still be a deep trap. There two charges are given where a level lies within 0.1 eV, and a neutral defect's spread carrier counts as given up. The screening length is 2π times the in-plane polarisability. One-electron levels are Kohn–Sham eigenvalues above that method's valence band, aligned by the far atoms with no charge correction. They're among the ten bands on either side of the last filled one, less those that spread over the cell. Without spin or spin–orbit coupling each holds two electrons. HSE06's solid reservoirs have r²SCAN+rVV10's cells, which are scaled to its own minimum unless they hold layers, chains or molecules. In a limit that is rich in one of the host's elements, the monolayer sets the other's, and no further compound is considered. A method in which the monolayer is unstable against its elements has no such limits. Heights count from the bent sheet, and nearest atoms are in Å from the defect's middle, with z along the normal. Moments are Hirshfeld's. A small v is a vacancy.", "notes": ["The bottom of this sheet's conduction band is a weakly bound state near the vacuum level, so depths from it are less sure.", "Si_N(+1) bends or strains the whole cell, so its energy depends on the cell's size.", "Si_N(-1) bends or strains the whole cell, so its energy depends on the cell's size.", "At the charge +2, r²SCAN+rVV10 didn't hold a further hole at the defect.", "At the charge -2, r²SCAN+rVV10 didn't hold a further electron at the defect."], "host_values": {"lattice_constants_Å": {"HSE06": [2.495], "r²SCAN+rVV10": [2.499], "rev-vdW-DF2": [2.509]}, "bonds_in_HSE06_Å": {"B–N": [1.44]}, "band_gap_eV": {"HSE06": 5.67, "screened hybrid": 7.72, "r²SCAN+rVV10": 5.21, "rev-vdW-DF2": 4.36, "r²SCAN+rVV10 with spin–orbit coupling": 5.21, "G₀W₀ from r²SCAN, on HSE06's structure": 7.34}, "valence_band_from_the_vacuum_eV": {"HSE06": -6.57, "screened hybrid": -7.85, "r²SCAN+rVV10": -6.04, "rev-vdW-DF2": -5.97, "r²SCAN+rVV10 with spin–orbit coupling": -6.04}, "static_screening_length_in_r²SCAN+rVV10_Å": 8.6, "formation_energy_eV_per_formula_unit": {"HSE06": -2.67, "r²SCAN+rVV10": -2.69, "rev-vdW-DF2": -2.55}}, "formation_energy_when_neutral_eV": {"caution": "Some of these results are doubtful; see the notes after them.", "from diamond-structure Si and N₂ gas": {"HSE06": 7.73, "r²SCAN+rVV10": 7.8, "rev-vdW-DF2": 7.51, "r²SCAN+rVV10 in VASP": 7.82}, "on the two limits": "They are lower bounds, since a guest's own compounds with the host's elements may form first, which can raise them by several eV.", "B-rich, with Si from diamond-structure Si": {"HSE06": 5.06, "r²SCAN+rVV10": 5.11, "rev-vdW-DF2": 4.96}, "N-rich, with Si from diamond-structure Si": {"HSE06": 7.73, "r²SCAN+rVV10": 7.8, "rev-vdW-DF2": 7.51}, "notes_on_the_results": {"caution": ["The defect bends or strains the whole cell, so its energies depend on the cell's size, and a substrate would change them."]}}, "charge_with_the_Fermi_level_at_mid_gap": {"HSE06": "0", "screened hybrid": "0", "r²SCAN+rVV10": "0 or -1", "rev-vdW-DF2": "0"}, "charges_stable_within_the_gap": {"HSE06": [1, 0, -1], "screened hybrid": [1, 0, -1]}, "charge_transition_levels": [{"transition": "(+1/0)", "from_the_vacuum_eV": {"HSE06": -6.35, "screened hybrid": -6.58, "r²SCAN+rVV10": -6.27, "rev-vdW-DF2": -6.17, "r²SCAN+rVV10 with spin–orbit coupling": -6.27, "r²SCAN+rVV10 in VASP": -6.25}, "above_the_valence_band_eV": {"HSE06": 0.22, "screened hybrid": 1.27, "r²SCAN+rVV10": -0.23, "rev-vdW-DF2": -0.2, "r²SCAN+rVV10 with spin–orbit coupling": -0.23}, "below_the_conduction_band_eV": {"HSE06": 5.45, "screened hybrid": 6.45, "r²SCAN+rVV10": 5.44, "rev-vdW-DF2": 4.56, "r²SCAN+rVV10 with spin–orbit coupling": 5.44}}, {"transition": "(0/-1)", "from_the_vacuum_eV": {"HSE06": -3.31, "screened hybrid": -3.32, "r²SCAN+rVV10": -3.35, "rev-vdW-DF2": -3.6, "r²SCAN+rVV10 with spin–orbit coupling": -3.35, "r²SCAN+rVV10 in VASP": -3.34}, "above_the_valence_band_eV": {"HSE06": 3.26, "screened hybrid": 4.53, "r²SCAN+rVV10": 2.7, "rev-vdW-DF2": 2.38, "r²SCAN+rVV10 with spin–orbit coupling": 2.7}, "below_the_conduction_band_eV": {"HSE06": 2.41, "screened hybrid": 3.19, "r²SCAN+rVV10": 2.51, "rev-vdW-DF2": 1.99, "r²SCAN+rVV10 with spin–orbit coupling": 2.51}}], "agreement_of_the_methods": "HSE06, r²SCAN+rVV10 and rev-vdW-DF2 agree on the sign of the formation energy from the elements, and span 0.29 eV, or 4% of the largest. HSE06, screened hybrid, r²SCAN+rVV10 and rev-vdW-DF2 agree on its charge at mid-gap, though a level lies close to there. From the vacuum, the 4 functionals' (+1/0) levels span 0.41 eV, or 7% of HSE06's gap. From the vacuum, the 4 functionals' (0/-1) levels span 0.29 eV, or 5% of HSE06's gap.", "states": [{"charge": 1, "method": "HSE06", "net_spin_μB": 0, "structure": "One Si lies 1.59 Å along the normal from a site of N, with 3 B at 2.00 and 2.19 (×2) Å. The sheet bends by 0.6 Å across the cell.", "Bader_charges_e": ["Si +0.86"], "one_electron_levels_in_the_gap_eV": {"HSE06": ["1.89: empty, 42% on Si, 33% on B, 25% on N", "3.40: empty, 60% on B, 24% on Si, 17% on N", "5.06: empty, 69% on B, 19% on N, 12% on Si", "5.50: empty, 63% on B, 23% on N, 14% on Si", "5.64: empty, 75% on B, 20% on N, 5% on Si"], "r²SCAN+rVV10 with spin–orbit coupling": ["0.96 (×2): empty", "2.78 (×2): empty", "4.38 (×2): empty", "4.80 (×2): empty", "4.84 (×2): empty", "4.95 (×2): empty", "5.14 (×2): empty"]}, "charge_correction_eV": 0.88, "nearest_atoms": ["Si -0.02 -0.01 -1.84", "B -0.12 -1.46 -0.19", "B -1.32 0.63 -0.20", "B 1.44 0.83 -0.77", "N -1.17 2.05 -0.34", "N 1.19 -2.04 -0.34", "N -2.50 -0.03 0.15", "N -1.27 -2.16 0.16", "N 2.58 0.06 -0.41", "N 1.34 2.21 -0.41", "B 2.52 -1.37 -0.34", "B 0.07 2.87 -0.35", "B -2.54 -1.46 0.24"], "next_states_found": [{"higher_by_eV": {"HSE06": 0.2}, "net_spin_μB": 2, "structure": "One Si lies 1.36 Å along the normal from a site of N, with 3 B at 1.96 and 2.05 (×2) Å. The sheet bends by 0.9 Å across the cell."}, {"higher_by_eV": {"HSE06": 0.37}, "net_spin_μB": 0, "structure": "One Si lies 1.35 Å along the normal from a site of N, with 3 B at 1.96 and 2.05 (×2) Å. The sheet bends by 0.8 Å across the cell. Its moments are opposed (a broken-symmetry state), so this isn't a true gap between multiplets."}]}, {"charge": 0, "method": "HSE06", "net_spin_μB": 1, "structure": "One Si lies 1.29 Å along the normal from a site of N, with 3 B at 1.95 Å. The sheet bends by 1.0 Å across the cell.", "largest_moments_μB": ["Si 0.69", "B 0.06", "B 0.06", "B 0.06"], "Bader_charges_e": ["Si +1.68"], "one_electron_levels_in_the_gap_eV": {"HSE06": ["0.28 (×2): up, filled, 42% on B, 32% on N, 26% on Si", "0.44: up, filled, 59% on Si, 25% on B, 16% on N", "5.33: up, empty, 69% on B, 16% on Si, 15% on N", "0.43 (×2): down, filled, 43% on B, 31% on N, 26% on Si", "2.71: down, empty, 53% on Si, 36% on B, 11% on N"], "r²SCAN+rVV10 with spin–orbit coupling": ["0.19: filled", "0.29 (×2): filled", "0.44 (×2): filled", "1.98: empty", "4.58: empty", "5.05: empty"]}, "nearest_atoms": ["Si 0.00 0.00 -2.24", "B 0.00 -1.68 -1.25", "B 1.46 0.84 -1.24", "B -1.46 0.84 -1.24", "N 1.29 2.21 -0.81", "N -1.29 2.21 -0.81", "N 2.56 0.01 -0.81", "N 1.27 -2.23 -0.82", "N -2.56 0.01 -0.82", "N -1.27 -2.23 -0.82", "B 0.00 2.89 -0.73", "B 2.51 -1.45 -0.74", "B -2.51 -1.45 -0.74"]}, {"charge": -1, "method": "HSE06", "net_spin_μB": 0, "structure": "One Si lies 1.47 Å along the normal from a site of N, with 3 B at 1.96 Å. The sheet bends by 0.8 Å across the cell.", "Bader_charges_e": ["Si +1.30"], "one_electron_levels_in_the_gap_eV": {"HSE06": ["0.45: filled, 85% on N, 14% on B", "1.98 (×2): filled, 48% on B, 29% on Si, 23% on N", "2.47: filled, 57% on Si, 34% on B, 9% on N"], "r²SCAN+rVV10 with spin–orbit coupling": ["0.46 (×2): filled", "1.90 (×4): filled", "2.17 (×2): filled"]}, "charge_correction_eV": 0.97, "nearest_atoms": ["Si 0.00 0.00 -2.26", "B 1.36 0.78 -1.09", "B 0.00 -1.57 -1.09", "B -1.36 0.78 -1.09", "N -1.27 2.19 -0.64", "N 1.26 -2.20 -0.65", "N 2.53 0.01 -0.65", "N 1.27 2.19 -0.64", "N -1.26 -2.20 -0.65", "N -2.53 0.01 -0.65", "B 2.49 -1.44 -0.57", "B 0.00 2.87 -0.57", "B -2.49 -1.44 -0.57"]}], "lowest_neutral_shapes_of_the_search": [{"method": "r²SCAN+rVV10, roughly, in the small cell", "above_the_lowest_eV": 0.0, "net_spin_μB": 1, "structure": "One Si lies 1.31 Å along the normal from a site of N, with 3 B at 1.95 Å. The sheet bends by 0.6 Å across the cell."}, {"method": "r²SCAN+rVV10, roughly, in the small cell", "above_the_lowest_eV": 2.42, "net_spin_μB": 1, "structure": "One B lies 0.46 Å along the normal and 0.90 Å sideways from a site of B, with 1 N at 1.43 Å, 1 B at 1.74 Å and 1 Si at 1.91 Å. From it, that site's other neighbours are 1 N at 2.57 Å. One Si lies 1.49 Å along the normal and 0.77 Å sideways from a site of B, with 1 N at 1.83 Å and 2 B at 1.91 and 2.07 Å. A site of N is empty, and around it B–B is 3.02 Å, against 2.50 Å in the perfect sheet. Those two sites are 1.44 Å apart. The sheet bends by 0.8 Å across the cell."}], "run_times": ["r²SCAN+rVV10 single point in our DFT code (50 atoms): 9 s on 4 vCPUs (AMD EPYC).", "r²SCAN+rVV10 rough relaxations of the search, up to eight in turn, in our DFT code, 16 runs (50 atoms): 19 to 4,139 s each on 4 vCPUs (AMD EPYC, Intel Xeon).", "relaxations with a learned potential, and not DFT (50 atoms): 11 s on one shared H100.", "relaxations with the learned potential PET-MAD, and not DFT (50 atoms): 82 s on 16 vCPUs (Intel Xeon).", "r²SCAN+rVV10 single point in our DFT code, 5 runs (162 atoms): 28 to 80 s each on 16 vCPUs (AMD EPYC).", "r²SCAN+rVV10 relaxation in our DFT code, 11 runs (162 atoms): 67 to 683 s each on 16 vCPUs (AMD EPYC, Intel Xeon).", "HSE06 single point in our DFT code (162 atoms): 16 s on one H200.", "HSE06 relaxation in our DFT code, 8 runs (162 atoms): 14 to 38 s each on one H200.", "HSE06 search for a lower electronic state in our DFT code, 2 runs (162 atoms): 34 s each on one H100.", "r²SCAN+rVV10 search for a lower electronic state in our DFT code, 3 runs (162 atoms): 125 to 173 s each on 16 vCPUs (AMD EPYC, Intel Xeon).", "screened hybrid single point in our DFT code (162 atoms): 33 s on one H200.", "screened hybrid single point with a search for a lower electronic state in our DFT code, 2 runs (162 atoms): 36 to 41 s each on one H200.", "rev-vdW-DF2 single point in our DFT code (162 atoms): 27 s on 16 vCPUs (AMD EPYC).", "rev-vdW-DF2 relaxation with a search for a lower electronic state in our DFT code, 3 runs (162 atoms): 89 to 259 s each on 16 vCPUs (AMD EPYC).", "r²SCAN+rVV10 spin–orbit single point in our DFT code (162 atoms): 14 s on one H200.", "r²SCAN+rVV10 spin–orbit single point with a search for a lower electronic state in our DFT code, 2 runs (162 atoms): 10 to 14 s each on one H200.", "HSE06 search for a lower electronic state in our DFT code (162 atoms): 29 s on one H200.", "screened hybrid single point with a search for a lower electronic state in our DFT code (162 atoms): 88 s on one H100.", "r²SCAN+rVV10 spin–orbit single point with a search for a lower electronic state in our DFT code (162 atoms): 25 s on one H100."]}